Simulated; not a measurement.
{"series": "Ions by the loss of Cl from ZrH₃₋ₙClₙ, in the gas", "what_changes": "the number of H ligands that Cl replaces, n", "about": "These values are gathered from the members' own records, and the series may have further members that aren't given here. A pair of members is compared in the methods that have both. The methods disagree on it if two put it in opposite orders, each by more than any stated margin, and it's otherwise too close to tell if one is within that margin. Signs are counted likewise. A percentage is null where the mean size is within the margin. Agreement between methods doesn't show that they're right.", "quantities": [{"quantity": "the threshold at 0 K of dissociative attachment, with the electron on what is lost, in eV", "methods_and_checks": ["A threshold is the least energy that an electron has to bring for the parts at rest, with no barrier or resonance calculated, and a negative one means that the step gives out energy. Single points in PySCF, in a triple-zeta basis with diffuse functions (quadruple zeta for CCSD(T)), on ωB97X-D3(BJ) structures, with a shared spin–orbit shift and, unless the value is vertical, zero-point energy. A member may never have been made. Each ion has the lowest form that any start reached. Other isomers weren't searched for, and may lie lower. Thresholds of attachment aren't checked against measurements."], "members": [{"member": "e⁻ + ZrH2Cl → ZrH2 + Cl⁻", "note": "ZrH2Cl keeps 1 imaginary mode, of up to 67i cm⁻¹, which pushing the atoms that way didn't remove.", "ωB97M-V": 1.77, "PBE0-D3(BJ)": 1.73, "r²SCAN-D4": 1.72, "B2GP-PLYP-D3(BJ)": 1.88, "CCSD(T)": 1.88}, {"member": "e⁻ + ZrHCl2 → ZrHCl + Cl⁻", "ωB97M-V": 1.76, "PBE0-D3(BJ)": 1.74, "r²SCAN-D4": 1.75, "B2GP-PLYP-D3(BJ)": 1.87, "CCSD(T)": 1.87}, {"member": "e⁻ + ZrCl3 → ZrCl2 + Cl⁻", "ωB97M-V": 1.68, "PBE0-D3(BJ)": 1.69, "r²SCAN-D4": 1.72, "B2GP-PLYP-D3(BJ)": 1.78, "CCSD(T)": 1.76}], "agreement": {"margin": 0.05, "all methods": {"on_each_member's_sign": {"agree": 3, "disagree": 0}, "on_each_pair's_order": {"agree": 0, "disagree": 0, "too_close_to_tell": 3}}, "PBE0-D3(BJ) against ωB97M-V": {"on_each_member's_sign": {"agree": 3, "disagree": 0}, "on_each_pair's_order": {"agree": 0, "disagree": 0, "too_close_to_tell": 3}, "mean_difference": -0.0167, "mean_absolute_difference_as_percent_of_the_mean_size": 1.3, "mean_absolute_difference_in_changes_between_members_as_percent_of_their_mean_size": 55.6}, "r²SCAN-D4 against ωB97M-V": {"on_each_member's_sign": {"agree": 3, "disagree": 0}, "on_each_pair's_order": {"agree": 0, "disagree": 0, "too_close_to_tell": 3}, "mean_difference": -0.00667, "mean_absolute_difference_as_percent_of_the_mean_size": 1.9, "mean_absolute_difference_in_changes_between_members_as_percent_of_their_mean_size": 100.0}, "B2GP-PLYP-D3(BJ) against ωB97M-V": {"on_each_member's_sign": {"agree": 3, "disagree": 0}, "on_each_pair's_order": {"agree": 2, "disagree": 0, "too_close_to_tell": 1}, "mean_difference": 0.107, "mean_absolute_difference_as_percent_of_the_mean_size": 6.1, "mean_absolute_difference_in_changes_between_members_as_percent_of_their_mean_size": 11.1}, "CCSD(T) against ωB97M-V": {"on_each_member's_sign": {"agree": 3, "disagree": 0}, "on_each_pair's_order": {"agree": 2, "disagree": 0, "too_close_to_tell": 1}, "mean_difference": 0.1, "mean_absolute_difference_as_percent_of_the_mean_size": 5.8, "mean_absolute_difference_in_changes_between_members_as_percent_of_their_mean_size": 33.3}}}, {"quantity": "the threshold at 0 K of dissociative ionisation, in eV", "methods_and_checks": ["A threshold is the least energy that an electron has to bring for the parts at rest, with no barrier or resonance calculated, and a negative one means that the step gives out energy. Single points in PySCF, in a triple-zeta basis with diffuse functions (quadruple zeta for CCSD(T)), on ωB97X-D3(BJ) structures, with a shared spin–orbit shift and, unless the value is vertical, zero-point energy. A member may never have been made. Each ion has the lowest form that any start reached. Other isomers weren't searched for, and may lie lower. The check that follows covers only the members that are marked as within it. On 16 measured thresholds of dissociative ionisation (of halomethanes, three hydrides and three carbonyls), ωB97M-V is off by a mean of 0.25 eV (2.1%), which passes the limit of 3% that was set beforehand, as do its trends."], "members": [{"member": "e⁻ + ZrH2Cl → ZrH2⁺ + Cl + 2 e⁻", "note": "ZrH2Cl keeps 1 imaginary mode, of up to 67i cm⁻¹, which pushing the atoms that way didn't remove.", "ωB97M-V": 12.22, "PBE0-D3(BJ)": 12.28, "r²SCAN-D4": 12.45, "B2GP-PLYP-D3(BJ)": 12.35, "CCSD(T)": 12.37}, {"member": "e⁻ + ZrHCl2 → ZrHCl⁺ + Cl + 2 e⁻", "ωB97M-V": 12.36, "PBE0-D3(BJ)": 12.34, "r²SCAN-D4": 12.42, "B2GP-PLYP-D3(BJ)": 12.4, "CCSD(T)": 12.41}, {"member": "e⁻ + ZrCl3 → ZrCl2⁺ + Cl + 2 e⁻", "ωB97M-V": 12.47, "PBE0-D3(BJ)": 12.44, "r²SCAN-D4": 12.49, "B2GP-PLYP-D3(BJ)": 12.52, "CCSD(T)": 12.54}], "agreement": {"margin": 0.05, "all methods": {"on_each_member's_sign": {"agree": 3, "disagree": 0}, "on_each_pair's_order": {"agree": 1, "disagree": 0, "too_close_to_tell": 2}}, "PBE0-D3(BJ) against ωB97M-V": {"on_each_member's_sign": {"agree": 3, "disagree": 0}, "on_each_pair's_order": {"agree": 3, "disagree": 0}, "mean_difference": 0.00333, "mean_absolute_difference_as_percent_of_the_mean_size": 0.3, "mean_absolute_difference_in_changes_between_members_as_percent_of_their_mean_size": 36.0}, "r²SCAN-D4 against ωB97M-V": {"on_each_member's_sign": {"agree": 3, "disagree": 0}, "on_each_pair's_order": {"agree": 1, "disagree": 0, "too_close_to_tell": 2}, "mean_difference": 0.103, "mean_absolute_difference_as_percent_of_the_mean_size": 0.8, "mean_absolute_difference_in_changes_between_members_as_percent_of_their_mean_size": 84.0}, "B2GP-PLYP-D3(BJ) against ωB97M-V": {"on_each_member's_sign": {"agree": 3, "disagree": 0}, "on_each_pair's_order": {"agree": 2, "disagree": 0, "too_close_to_tell": 1}, "mean_difference": 0.0733, "mean_absolute_difference_as_percent_of_the_mean_size": 0.6, "mean_absolute_difference_in_changes_between_members_as_percent_of_their_mean_size": 36.0}, "CCSD(T) against ωB97M-V": {"on_each_member's_sign": {"agree": 3, "disagree": 0}, "on_each_pair's_order": {"agree": 2, "disagree": 0, "too_close_to_tell": 1}, "mean_difference": 0.09, "mean_absolute_difference_as_percent_of_the_mean_size": 0.7, "mean_absolute_difference_in_changes_between_members_as_percent_of_their_mean_size": 40.0}}}, {"quantity": "the threshold at 0 K of dissociative attachment, with the electron on what remains, in eV", "methods_and_checks": ["A threshold is the least energy that an electron has to bring for the parts at rest, with no barrier or resonance calculated, and a negative one means that the step gives out energy. Single points in PySCF, in a triple-zeta basis with diffuse functions (quadruple zeta for CCSD(T)), on ωB97X-D3(BJ) structures, with a shared spin–orbit shift and, unless the value is vertical, zero-point energy. A member may never have been made. Each ion has the lowest form that any start reached. Other isomers weren't searched for, and may lie lower. Thresholds of attachment aren't checked against measurements."], "members": [{"member": "e⁻ + ZrH2Cl → ZrH2⁻ + Cl", "note": "ZrH2Cl keeps 1 imaginary mode, of up to 67i cm⁻¹, which pushing the atoms that way didn't remove. In the reference determinant of B2GP-PLYP-D3(BJ), ZrH2⁻ is a mixture of spins (⟨S²⟩ is 1.32, against 0.75 for a pure doublet), which makes B2GP-PLYP-D3(BJ) less sure.", "ωB97M-V": 4.65, "PBE0-D3(BJ)": 4.64, "r²SCAN-D4": 4.66, "B2GP-PLYP-D3(BJ)": 4.81, "CCSD(T)": 4.54}, {"member": "e⁻ + ZrHCl2 → ZrHCl⁻ + Cl", "ωB97M-V": 4.23, "PBE0-D3(BJ)": 4.34, "r²SCAN-D4": 4.37, "B2GP-PLYP-D3(BJ)": 4.33, "CCSD(T)": 4.17}, {"member": "e⁻ + ZrCl3 → ZrCl2⁻ + Cl", "ωB97M-V": 3.72, "PBE0-D3(BJ)": 3.95, "r²SCAN-D4": 3.96, "B2GP-PLYP-D3(BJ)": 3.82, "CCSD(T)": 3.7}], "agreement": {"margin": 0.05, "all methods": {"on_each_member's_sign": {"agree": 3, "disagree": 0}, "on_each_pair's_order": {"agree": 3, "disagree": 0}}, "PBE0-D3(BJ) against ωB97M-V": {"on_each_member's_sign": {"agree": 3, "disagree": 0}, "on_each_pair's_order": {"agree": 3, "disagree": 0}, "mean_difference": 0.11, "mean_absolute_difference_as_percent_of_the_mean_size": 2.8, "mean_absolute_difference_in_changes_between_members_as_percent_of_their_mean_size": 25.8}, "r²SCAN-D4 against ωB97M-V": {"on_each_member's_sign": {"agree": 3, "disagree": 0}, "on_each_pair's_order": {"agree": 3, "disagree": 0}, "mean_difference": 0.13, "mean_absolute_difference_as_percent_of_the_mean_size": 3.1, "mean_absolute_difference_in_changes_between_members_as_percent_of_their_mean_size": 24.7}, "B2GP-PLYP-D3(BJ) against ωB97M-V": {"on_each_member's_sign": {"agree": 3, "disagree": 0}, "on_each_pair's_order": {"agree": 3, "disagree": 0}, "mean_difference": 0.12, "mean_absolute_difference_as_percent_of_the_mean_size": 2.9, "mean_absolute_difference_in_changes_between_members_as_percent_of_their_mean_size": 6.5}, "CCSD(T) against ωB97M-V": {"on_each_member's_sign": {"agree": 3, "disagree": 0}, "on_each_pair's_order": {"agree": 3, "disagree": 0}, "mean_difference": -0.0633, "mean_absolute_difference_as_percent_of_the_mean_size": 1.5, "mean_absolute_difference_in_changes_between_members_as_percent_of_their_mean_size": 9.7}}}]}